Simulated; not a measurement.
{"formula": "Rb2(C6HO4Cl2)2(C6H2O4Cl2)·6H2O", "space_group": "P-1", "property": "point defect", "of": {"defect": "H vacancy", "site": ["H", "2i", 0.0871, 0.2219, 0.4119]}, "method": {"name": "r²SCAN+rVV10 supercell at one k-point, searched from several starting structures in PBEsol, corrected for its size, and set against HSE06's band edges", "program": "VASP 6.6.1, with our DFT code for the band edges and the permittivity, and pydefect 0.10.1 for the correction"}, "notes": ["A second hole may bond the O that has lost its H to a neighbouring anion, and the search began from few such forms, if any. In our runs in r²SCAN, over fifteen H vacancies on O or N relaxed to such a bond, and most of those were positive up to 1 or 2 eV above the valence-band top. So here a stable positive charge may be missing, or its level too low.", "The remaining notes are on the crystal's structure and ground state.", "The gap in r²SCAN+rVV10 is typically 20 to 30% too narrow, by our tests."], "caution": "Some of these results are doubtful; see the notes after them.", "structure": {"cell": {"a": 9.085, "b": 9.1, "c": 9.418, "alpha": 93.26, "beta": 97.67, "gamma": 117.9}, "sites": [["Rb", "2i", 0.1701, 0.2611, 0.0512], ["H", "2i", -0.0067, 0.3363, 0.5475], ["H", "2i", 0.0455, 0.9397, 0.7001], ["H", "2i", 0.0871, 0.2219, 0.4119], ["H", "2i", 0.162, 0.4857, 0.5195], ["H", "2i", 0.144, 0.0445, 0.3989], ["H", "2i", 0.2314, 0.4001, 0.7164], ["H", "2i", 0.3674, 0.5553, 0.8281], ["H", "2i", 0.433, 0.3697, 0.804], ["C", "2i", 0.3122, 0.7909, 0.1621], ["C", "2i", 0.312, 0.9444, 0.1365], ["C", "2i", 0.3334, 0.9862, 0.4679], ["C", "2i", 0.3564, 0.8362, 0.4933], ["C", "2i", 0.3688, 0.9141, 0.8174], ["C", "2i", 0.3713, 0.0689, 0.804], ["C", "2i", 0.4578, 0.7773, 0.1804], ["C", "2i", 0.4743, 0.1406, 0.4757], ["C", "2i", 0.4843, 0.1021, 0.1468], ["O", "2i", 0.0765, 0.1343, 0.3374], ["O", "2i", 0.1125, 0.3716, 0.5447], ["O", "2i", 0.1769, 0.952, 0.4414], ["O", "2i", 0.1826, 0.9565, 0.1061], ["O", "2i", 0.2282, 0.6986, 0.4847], ["O", "2i", 0.2446, 0.0901, 0.7807], ["O", "2i", 0.3087, 0.432, 0.8102], ["O", "2i", 0.4521, 0.6328, 0.1877], ["O", "2i", 0.4818, 0.2336, 0.1216], ["Cl", "2i", 0.1192, 0.6162, 0.1529], ["Cl", "2i", 0.1755, 0.7351, 0.7981], ["Cl", "2i", 0.4555, 0.3169, 0.4522]], "relaxed_in": "r²SCAN+rVV10", "starting_structure": "a measured one from the Crystallography Open Database"}, "values": {"host_band_gap_eV": 2.03, "stable_charges": [0, -1], "further_charges_may_be_stable": true, "transition_levels": [{"charges": "0/-1", "above_valence_band_eV": null, "below_conduction_band_eV": null}], "formation_energy_with_fermi_level_at_valence_band_top_eV": {"0": null, "-1": 2.3}, "formation_energy_with_fermi_level_in_mid_gap_eV": 1.29, "growth_for_these_energies": {"chemical_potentials_from_elements_at_0_K_eV": {"H": -0.6}, "in_equilibrium_with": ["the phases into which the crystal would decompose, in its place", "elemental C", "solid CO₂ from the Materials Project", "solid (H₃O)Cl from the Materials Project", "solid (H₃O)Cl·2H₂O from the Materials Project"]}}, "ground_state": {"method": "r²SCAN+rVV10", "program": "our DFT code", "energy_above_hull_meV_per_atom": 216, "magnetic_order": "none"}, "notes_on_the_results": {"notes": ["Charges from +3 to −1 were calculated, in a supercell of 120 atoms whose images lie 9.4 Å apart. There, at one mean-value k-point, away from Γ, VASP relaxed seven defect structures with PBEsol, and then, with r²SCAN+rVV10, the best at each charge that the defect held. A relaxation stops, often at its first step in the second functional, once it is predicted to gain under 4 meV more in the first or 8 meV in the second, and that gain is counted. One that runs out of steps may have up to 50 meV left. The size correction (after Kumagai and Oba) uses a static permittivity of 5.1 to 8.7 by axis. Of two sites it is on the one that is lowest at a charge of +1, by 0.06 eV in PBEsol. Its other charges were started only there, and on another site its levels may differ. Of the eight sites that H has, only three were calculated.", "Aligned by the mean electrostatic potential, HSE06's valence-band top lies 0.35 eV below r²SCAN+rVV10's, and its conduction-band bottom 0.27 eV above r²SCAN+rVV10's, whose gap is 1.41 eV with the supercell's settings. Unless it is said below, a deep level stays put while those edges move, so its depth changes by that edge's shift.", "The level (0/−1) isn't settled: at a charge of 0, the search for a trapped hole found only one that has at most a quarter of its orbital on any one atom, and whose depth this method can't give. It isn't known whether the defect can turn positive.", "At a charge of −1, its nearest O (at first 0.99 Å away) moves by under 0.05 Å on average.", "By these energies the crystal can't form from Cl₂, H₂ and O₂ at 1000 K and 1 bar (−1.20 eV for Cl, −0.71 eV for H and −1.10 eV for O), so, of the growths that its competing phases allow, the one that needs the least of those gases is taken, whether or not it is the best. These energies put the crystal 216 meV per atom above its competing phases of other formulas, so it is taken as level with them, which narrows the chemical potentials' range or fixes them.", "It didn't settle on every site, so a lower one may have been missed.", "These further numbers aren't settled. At a charge of 0 the search for a trapped hole found one that is bound by 1.10 eV, but only 14% of it lies on its leading atom. The distortion that traps the hole costs 0.46 eV, so that its light would peak at 0.46 eV.", "These numbers aren't settled, and are only for information. With the Fermi level at the valence-band top, the formation energy came out at 2.05 eV or less at a charge of 0. A bound isn't a run's energy, but that of the next charge with a weakly bound carrier added.", "No growth is in equilibrium with so unstable a crystal. Its own atoms' chemical potentials are on average 0.22 eV higher than those that are used, and one element's may be many times that, which would shift the formation energies, but not the levels.", "The remaining notes are on the crystal's structure and ground state.", "Its volume ends 7% smaller than in the measured structure from which it began.", "The crystal's strongest bonds, judged by their lengths, formed layers before its relaxation, and now form a three-dimensional network."], "on_the_method": {"known_error": "This sort of defect wasn't checked systematically, but donors' levels deeper than 0.1 eV were 0.4 eV from measured ones on average, and anion vacancies' 0.6 eV; formation energies were 0.5 eV off for Schottky and Frenkel pairs, nearly all in halides, and a like calculation of neutral oxygen vacancies was 0.8 eV off."}}, "run_times": {"this_property": ["Our DFT code, r²SCAN single point, 2 runs (60 atoms): 12 s (18 k-points) and 28 s (60 k-points) on 16 vCPUs (AMD EPYC).", "Our DFT code, r²SCAN single point with band energies, 3 runs (60 atoms): from 18 s (18 k-points, bands at 22 k-points) to 38 s (18 k-points, bands at 96 k-points) on 16 vCPUs, summing to 77 s.", "Our DFT code, HSE06 single point with band energies (60 atoms, 18 k-points, bands at 1 k-point): 6.0 min on 32 vCPUs (AMD EPYC).", "Our DFT code, r²SCAN DFPT Γ-point phonons, permittivity and Born charges with their ground state (60 atoms, 48 k-points, further k-points of its own for the field's response): 13 min on 16 vCPUs (AMD EPYC).", "pydefect, finite-size charge corrections, 31 runs: 3 to 10 s each on 4 vCPUs (AMD EPYC), summing to 3.1 min.", "Its runs, timed or not, include those on the perfect crystal, and any on an element, but not those behind its hull of competing phases."]}}